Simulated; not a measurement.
{"formula": "Rb5Br4F", "space_group": "I4", "property": "relaxed structure and formation energy", "method": {"name": "r²SCAN+rVV10", "program": "dft"}, "notes": ["A learned potential took the relaxation's first steps, and DFT finished it. No distortion of lower symmetry was looked for, except any that an order of spins or orbitals brings, so the crystal may be unstable against one.", "The hull is built from a list of measured and predicted phases of these elements, in the same method. Most of those were relaxed by a learned potential and then loosely by DFT, which in a few left the potential's cell as it was.", "A label such as Rb1 counts that element's sites, in the structure's order.", "The formation energy is relative to bcc Rb, solid Br₂ and F₂ molecules.", "Our list of phases has no other structure of this formula, so none was compared.", "The gap of a halide in r²SCAN+rVV10 is typically 25 to 35% too narrow, by our tests."], "values": {"formation_energy_eV_per_atom": -2.125, "energy_above_hull_meV_per_atom": 46, "cohesive_energy_eV_per_atom": 3.22, "band_gap_eV": 4.78, "gap_is_direct": true, "least_direct_gap_eV": 4.78, "density_g_per_cm3": 3.49, "volume_Å3_per_atom": 36.46, "magnetic_order": "none", "dimensions_of_bonding": 3, "is_polar": true, "nearest_neighbours_Å": {"Rb–F": 2.73, "Rb–Br": 3.29}, "neighbours": {"Rb1": "1 F at 2.73 Å and 4 Br at 3.29 Å [RbFBr₄ square pyramid]", "Rb2": "1 F at 2.92 Å and 5 Br at 3.34 to 3.53 Å [RbFBr₅ octahedron, angles 82 to 101°]", "Br": "6 Rb at 3.29 to 3.53 Å", "F": "5 Rb (1 at 2.73 and 4 at 2.92 Å)"}, "lowest_mixture_of_other_formulas": [{"formula": "RbBr", "space_group": "Pm-3m", "share_of_atoms": 0.8, "formation_energy_eV_per_atom": -1.985, "structure_is_from": "the Materials Project"}, {"formula": "RbF", "space_group": "Fm-3m", "share_of_atoms": 0.2, "formation_energy_eV_per_atom": -2.916, "structure_is_from": "the Materials Project"}], "energy_above_that_mixture_meV_per_atom": 46}, "structure": {"cell": {"a": 10.376, "c": 6.772}, "sites": [["Rb", "2a", 0, 0, 0], ["Rb", "8c", 0.0894, 0.2658, 0.4418], ["Br", "8c", 0.0884, 0.3023, 0.9394], ["F", "2a", 0, 0, 0.4033]], "relaxed_in": "r²SCAN+rVV10", "before_relaxation": {"source": "a calculated one from the Alexandria database", "space_group": "I4", "cell": {"a": 10.645, "c": 6.965}, "sites": [["Rb", "2a", 0, 0, 0], ["Rb", "8c", 0.0885, 0.2703, 0.4395], ["Br", "8c", 0.0929, 0.2996, 0.937], ["F", "2a", 0, 0, 0.3946]]}}, "notes_on_the_results": {"notes": ["The RbBr in the mixture lies 3 meV per atom below its usual form, which is in space group Fm-3m (COD 9009737).", "The relaxed crystal is itself among the listed phases, one from Alexandria.", "No moments survive from a start with parallel spins.", "The band gap is direct, at Γ."], "on_the_method": {"known_error": "On compounds with a large volume per atom in our tests, it missed measured formation enthalpies by 0.06 eV per atom and volumes by 1.7% on average. Its competing phases and elements may have used any of our builds. Put on one zero, their energies agreed within 0.13 meV per atom in nine of ten, but about one magnetic run in fifty ended in another state."}}, "run_times": {"relaxation_and_ground_state": ["The learned potential PET-MAD, first guess at the structure, which DFT may not use (10 atoms): 16 s on 4 vCPUs (Intel Xeon).", "r²SCAN+rVV10 single point (10 atoms, 32 k-points, spin-polarised): 29 s on 4 vCPUs (Intel Xeon).", "r²SCAN+rVV10 relaxation (10 atoms, 32 k-points, 5 steps): 30 s on 4 vCPUs (Intel Xeon).", "r²SCAN+rVV10 relaxation (10 atoms, 108 k-points, 2 steps): 9 s on 16 vCPUs (Intel Xeon).", "r²SCAN+rVV10 single point with band energies (10 atoms, 32 k-points, bands at 37 k-points): 12 s on 16 vCPUs (Intel Xeon).", "r²SCAN+rVV10 single point with band energies (10 atoms, 32 k-points, bands at 3 k-points): 11 s on 4 vCPUs (Intel Xeon).", "Together these used 11 vCPU-minutes."]}}